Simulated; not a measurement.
{"material": "amorphous Al₀.₅Sm₀.₅O₁.₀₉N₀.₂₇ on Si", "family": "amorphous insulators on silicon, germanium and other cubic channels", "design": {"channel": "Si", "host": "Sm", "guest": "Al", "share": 0.5, "nitrogen": 0.2}, "what": "one cell of amorphous Al₀.₅Sm₀.₅O₁.₀₉N₀.₂₇", "formula": "Al23Sm23N12O51", "method": "Quenched from the melt with the learned potential PET-MAD, which also gave the vibrations, and relaxed with its cell in r²SCAN (our DFT code). The gap with vibrations is from one snapshot, so its difference from the gap at rest is noisy. A gap is at Γ. It passes over one filled level for every 20 anions, and up to as many empty ones that are spread over fewer than ten atoms. The optical permittivity is from r²SCAN in VASP.", "check_against_measurements": {"summary": "This method failed its check, against internal photoemission from one group on 12 channels and photoemission from seven groups on silicon. Between channels, a change in the insulator's conduction edge over the channel's valence edge was 0.68 eV off (root mean square), where 0.5 was allowed and predicting no change gives 0.70. A change of insulator was 0.69 eV off for electrons, against 0.64, and 0.87 for holes, against 0.92. Without silica, both were about twice as far off as predicting no change. Against internal photoemission, the conduction edges of insulators other than silica lay 0.5 eV too low on silicon, on average, and 0.5 eV too high on germanium. Barriers for holes were 0.7 eV too high on average, and Al₂O₃'s and HfO₂'s on silicon 0.9 to 2.3 eV too high. Nine of the alloy channels weren't compared, SiGe among them. The channel's gap, which the barrier for electrons subtracts, is unchecked, as are the density, the permittivity and the bonds.", "properties": {}}, "known_limit": "Where our DFT code holds a lanthanide's 4f shell in the core, it uses pslibrary's PAW files with an added f projector. That projector was set by agreement with VASP, so a repeat in VASP isn't wholly independent.", "caveats": ["The learned potential treated Sm as Y. DFT has Sm with its 4f shell in the core, so the edges leave out any 4f levels.", "By our own rule, a cell is partly crystallised if its cations' strongest Bragg peak is over half a perfect crystal's. Glassy ones have 0.15 to 0.4 of it, and some lie between.", "The hybrid's gaps of these glasses can miss those of real films by about 2 eV either way. Silica's is 9.9 eV against a measured 8.9 (Afanas'ev and Stesmans, 2000)."], "quench_ps": 13.8, "partly_crystallised": false, "density_g_cm3": 5.326, "optical_permittivity_zz": 3.687, "gap_ev": {"r2scan": 3.127, "hse06": 3.923, "dielectric_dependent_pbe0": 4.813, "dielectric_dependent_pbe0_with_vibrations": 4.729}, "cations": {"Al": {"anions_around": 4.0, "median_bond_angstrom": 1.799}, "Sm": {"anions_around": 6.304, "median_bond_angstrom": 2.387}}, "largest_force_left_ev_angstrom": 0.055, "structure_from_learned_potential": {"lattice_angstrom": [[11.518, 0.0, 0.0], [0.0, 11.518, 0.0], [0.0, 0.0, 11.518]], "sites_fractional": [["Al", 0.2098, 0.0706, 0.2302], ["O", 0.4204, 0.6024, 0.7043], ["O", 0.8237, 0.7, 0.9247], ["Sm", 0.9224, 0.1164, 0.3744], ["Sm", 0.1275, 0.4692, 0.0121], ["O", 0.2932, 0.1441, 0.3411], ["N", 0.8118, 0.5757, 0.2749], ["Sm", 0.3702, 0.3339, 0.2385], ["Sm", 0.3329, 0.4453, 0.7651], ["O", 0.1413, 0.875, 0.034], ["O", 0.4328, 0.4773, 0.9308], ["O", 0.0304, 0.5116, 0.3898], ["N", 0.9303, 0.9096, 0.3959], ["Sm", 0.7648, 0.67, 0.0983], ["O", 0.2226, 0.5398, 0.5813], ["Al", 0.7562, 0.4246, 0.2364], ["Sm", 0.1088, 0.2403, 0.5813], ["Sm", 0.9621, 0.9877, 0.0807], ["O", 0.8686, 0.9795, 0.8899], ["O", 0.625, 0.4161, 0.3198], ["N", 0.1737, 0.3465, 0.8507], ["O", 0.059, 0.2388, 0.4095], ["N", 0.205, 0.9357, 0.3319], ["Sm", 0.9478, 0.5297, 0.5605], ["Al", 0.329, 0.8447, 0.29], ["O", 0.5171, 0.2034, 0.3433], ["Al", 0.9215, 0.8092, 0.5248], ["O", 0.0715, 0.7138, 0.2796], ["N", 0.5976, 0.6248, 0.45], ["O", 0.6593, 0.6629, 0.7585], ["N", 0.1135, 0.8898, 0.7759], ["Sm", 0.5052, 0.8837, 0.0716], ["Al", 0.442, 0.0721, 0.3426], ["Al", 0.651, 0.2741, 0.3744], ["Sm", 0.7952, 0.2729, 0.6639], ["Al", 0.9723, 0.5929, 0.2706], ["Al", 0.074, 0.8438, 0.3686], ["O", 0.4534, 0.4338, 0.4832], ["O", 0.2448, 0.4252, 0.3684], ["Sm", 0.233, 0.1989, 0.9679], ["O", 0.8677, 0.8718, 0.6539], ["Al", 0.8219, 0.3526, 0.9885], ["O", 0.0123, 0.4956, 0.1593], ["O", 0.9337, 0.1973, 0.8035], ["Sm", 0.5358, 0.807, 0.436], ["Al", 0.3022, 0.4295, 0.5079], ["O", 0.3575, 0.7394, 0.3949], ["O", 0.3406, 0.0928, 0.1233], ["O", 0.4965, 0.299, 0.1014], ["Al", 0.7405, 0.1481, 0.1615], ["Al", 0.5206, 0.517, 0.3679], ["O", 0.5035, 0.358, 0.7276], ["Al", 0.8258, 0.1269, 0.8918], ["O", 0.0815, 0.0865, 0.9662], ["N", 0.4157, 0.0225, 0.4885], ["Al", 0.7403, 0.6597, 0.3901], ["O", 0.5905, 0.9205, 0.8795], ["O", 0.3484, 0.8765, 0.6847], ["O", 0.3815, 0.7911, 0.9434], ["O", 0.9108, 0.1442, 0.5697], ["Sm", 0.4795, 0.759, 0.7787], ["Al", 0.1521, 0.9626, 0.9102], ["O", 0.6574, 0.2598, 0.5264], ["Sm", 0.4237, 0.6002, 0.0729], ["N", 0.082, 0.7592, 0.5144], ["Sm", 0.5615, 0.343, 0.9172], ["O", 0.5665, 0.8533, 0.619], ["Sm", 0.0881, 0.3575, 0.2725], ["Al", 0.5717, 0.0677, 0.8316], ["N", 0.1703, 0.0576, 0.5945], ["Sm", 0.5895, 0.5332, 0.6276], ["O", 0.8425, 0.6815, 0.5005], ["O", 0.7387, 0.3796, 0.8571], ["O", 0.9854, 0.3653, 0.6669], ["Al", 0.2548, 0.0307, 0.4626], ["O", 0.4312, 0.521, 0.2433], ["Al", 0.4608, 0.9617, 0.6226], ["Al", 0.4833, 0.1512, 0.0811], ["O", 0.2326, 0.6232, 0.0114], ["Al", 0.2361, 0.976, 0.7152], ["N", 0.2128, 0.331, 0.1244], ["Al", 0.251, 0.7719, 0.0291], ["O", 0.2932, 0.3096, 0.5991], ["O", 0.9874, 0.6146, 0.7234], ["O", 0.8681, 0.8208, 0.1492], ["O", 0.0607, 0.0956, 0.2118], ["Sm", 0.759, 0.8335, 0.8075], ["O", 0.602, 0.0711, 0.1299], ["O", 0.4607, 0.9314, 0.2749], ["Sm", 0.1968, 0.6273, 0.4074], ["O", 0.7762, 0.4694, 0.6324], ["O", 0.4949, 0.0841, 0.703], ["O", 0.8178, 0.0286, 0.223], ["N", 0.8126, 0.1986, 0.0293], ["Sm", 0.1405, 0.7173, 0.6892], ["O", 0.2729, 0.0413, 0.852], ["N", 0.7796, 0.2587, 0.2798], ["Al", 0.8226, 0.8844, 0.2804], ["O", 0.9494, 0.4171, 0.9233], ["O", 0.5817, 0.7167, 0.0836], ["Al", 0.0207, 0.3297, 0.8145], ["O", 0.7481, 0.4492, 0.083], ["O", 0.7048, 0.137, 0.7966], ["O", 0.4917, 0.1554, 0.9286], ["Sm", 0.826, 0.5523, 0.8098], ["O", 0.7039, 0.8047, 0.3337], ["Sm", 0.9753, 0.0142, 0.7049], ["Sm", 0.4751, 0.2311, 0.5817], ["O", 0.3399, 0.7798, 0.1543]]}, "structure_after_r2scan": {"lattice_angstrom": [[11.51, -0.16, 0.122], [-0.16, 11.524, 0.011], [0.122, 0.011, 11.905]], "sites_fractional": [["Al", 0.2257, 0.0626, 0.2332], ["O", 0.3344, 0.6242, 0.7325], ["O", 0.8091, 0.7117, 0.9111], ["Sm", 0.8781, 0.1062, 0.4069], ["Sm", 0.1298, 0.4683, 0.0161], ["O", 0.3006, 0.1352, 0.3477], ["N", 0.8095, 0.5756, 0.2715], ["Sm", 0.3686, 0.3275, 0.2507], ["Sm", 0.3254, 0.4374, 0.7719], ["O", 0.1451, 0.874, 0.0305], ["O", 0.4375, 0.4911, 0.9262], ["O", 0.0303, 0.4946, 0.3712], ["N", 0.9311, 0.9053, 0.3895], ["Sm", 0.7663, 0.6749, 0.0914], ["O", 0.2099, 0.5384, 0.5466], ["Al", 0.7511, 0.4288, 0.2281], ["Sm", 0.1054, 0.236, 0.5565], ["Sm", 0.9635, 0.9955, 0.0697], ["O", 0.8471, 0.9846, 0.886], ["O", 0.6125, 0.422, 0.3095], ["N", 0.1744, 0.3349, 0.8657], ["O", 0.0427, 0.1886, 0.3888], ["N", 0.2057, 0.9324, 0.3339], ["Sm", 0.9739, 0.54, 0.5514], ["Al", 0.336, 0.8488, 0.3003], ["O", 0.5225, 0.2029, 0.3499], ["Al", 0.9253, 0.8089, 0.5211], ["O", 0.0681, 0.7039, 0.2686], ["N", 0.6003, 0.6244, 0.4484], ["O", 0.6353, 0.6582, 0.7543], ["N", 0.123, 0.884, 0.7678], ["Sm", 0.5063, 0.8934, 0.0769], ["Al", 0.4486, 0.0714, 0.3515], ["Al", 0.65, 0.2861, 0.3718], ["Sm", 0.7958, 0.2802, 0.6762], ["Al", 0.9695, 0.5784, 0.2625], ["Al", 0.0725, 0.831, 0.3623], ["O", 0.4464, 0.4331, 0.4819], ["O", 0.2262, 0.3745, 0.3861], ["Sm", 0.2231, 0.1821, 0.9844], ["O", 0.8729, 0.8749, 0.6467], ["Al", 0.8291, 0.3581, 0.988], ["O", 0.9943, 0.4778, 0.1525], ["O", 0.9244, 0.2058, 0.8122], ["Sm", 0.5444, 0.813, 0.4413], ["Al", 0.2947, 0.4216, 0.508], ["O", 0.3615, 0.7451, 0.4016], ["O", 0.3549, 0.0931, 0.1354], ["O", 0.4992, 0.3116, 0.1034], ["Al", 0.7466, 0.1554, 0.1633], ["Al", 0.5142, 0.5205, 0.3723], ["O", 0.5126, 0.3665, 0.7231], ["Al", 0.8144, 0.133, 0.8974], ["O", 0.0705, 0.0654, 0.9248], ["N", 0.4226, 0.018, 0.493], ["Al", 0.7449, 0.6606, 0.3858], ["O", 0.5746, 0.9293, 0.8815], ["O", 0.3522, 0.8783, 0.6814], ["O", 0.3791, 0.7887, 0.9616], ["O", 0.9127, 0.1468, 0.587], ["Sm", 0.4598, 0.7529, 0.7919], ["Al", 0.1599, 0.9444, 0.901], ["O", 0.6655, 0.274, 0.5194], ["Sm", 0.4235, 0.595, 0.0841], ["N", 0.0771, 0.7476, 0.4983], ["Sm", 0.5655, 0.3515, 0.9167], ["O", 0.5789, 0.8622, 0.6282], ["Sm", 0.0694, 0.3268, 0.259], ["Al", 0.5551, 0.075, 0.8386], ["N", 0.1839, 0.0616, 0.5968], ["Sm", 0.6102, 0.5267, 0.6208], ["O", 0.8394, 0.6809, 0.4988], ["O", 0.7491, 0.3845, 0.8592], ["O", 0.9996, 0.3642, 0.6702], ["Al", 0.2583, 0.0234, 0.4654], ["O", 0.4033, 0.5304, 0.2705], ["Al", 0.4691, 0.9638, 0.6262], ["Al", 0.4884, 0.1628, 0.0837], ["O", 0.2343, 0.6245, 0.0469], ["Al", 0.2448, 0.9811, 0.7158], ["N", 0.2193, 0.3399, 0.1304], ["Al", 0.2512, 0.7734, 0.049], ["O", 0.2919, 0.3154, 0.6115], ["O", 0.0125, 0.6149, 0.7201], ["O", 0.8741, 0.8277, 0.1439], ["O", 0.1083, 0.1062, 0.1565], ["Sm", 0.7374, 0.8408, 0.7867], ["O", 0.6078, 0.0852, 0.1254], ["O", 0.4688, 0.9362, 0.2826], ["Sm", 0.2111, 0.6076, 0.3693], ["O", 0.7927, 0.4767, 0.6357], ["O", 0.4944, 0.0881, 0.7058], ["O", 0.8164, 0.0327, 0.2253], ["N", 0.8247, 0.2033, 0.0337], ["Sm", 0.1718, 0.7196, 0.6667], ["O", 0.2826, 0.0321, 0.8545], ["N", 0.7763, 0.2689, 0.2762], ["Al", 0.8295, 0.8848, 0.2734], ["O", 0.9555, 0.4236, 0.9177], ["O", 0.5811, 0.7206, 0.0913], ["Al", 0.0261, 0.3284, 0.8144], ["O", 0.7459, 0.4498, 0.0785], ["O", 0.6892, 0.1529, 0.8156], ["O", 0.479, 0.1624, 0.9357], ["Sm", 0.8484, 0.5596, 0.808], ["O", 0.7098, 0.8035, 0.3278], ["Sm", 0.9825, 0.016, 0.7285], ["Sm", 0.4725, 0.234, 0.5797], ["O", 0.3389, 0.7884, 0.168]]}, "run_times": ["r²SCAN and HSE06 on the channel's crystal in our DFT code (8 atoms): 26 s on 16 vCPUs (Intel Xeon).", "melt, quench and vibrations of the glass with PET-MAD, 6 runs (109 atoms): 2,143 to 3,160 s each on 4 vCPUs (AMD EPYC).", "r²SCAN relaxation of the glass in our DFT code, 6 runs (109 atoms): 194 to 460 s each on 16 vCPUs (AMD EPYC, Intel Xeon).", "levels of the glass in our DFT code, once with HSE06 and twice with dielectric-dependent PBE0, 6 runs (109 atoms): 229 to 489 s each on 16 vCPUs (AMD EPYC, Intel Xeon).", "melt and quench of the insulator on the channel with PET-MAD, 10 runs (225 atoms): 534 to 1,779 s each on 16 vCPUs (AMD EPYC, Intel Xeon).", "r²SCAN relaxation of the stack in our DFT code, 10 runs (225 atoms): 132 to 338 s each on 16 vCPUs (AMD EPYC, Intel Xeon)."]}